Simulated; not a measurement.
{"formula": "Sr4LaZn5", "space_group": "P4/mmm", "property": "electric field gradients and quadrupole couplings", "method": {"name": "r²SCAN", "program": "dft", "known_error": "In our tests on 74 crystals, none a known magnet or with a U, 83 quadrupole couplings lay typically 10% from the measured ones, but small ones can be far off, and in four salts with nearly degenerate d orbitals Fe's Mössbauer splittings were mostly 1.6 to 3 times too large."}, "notes": ["The gradients are for atoms at rest. Vzz is the tensor's principal value of largest size. A coupling is the size of eQVzz/h, for the isotope's tabulated quadrupole moment Q (Stone, IAEA, INDC(NDS)-0833, 2021). A site's number counts its element's sites in the structure's order.", "The gradients are those of the magnetic state, whose order, uneven filling of the orbitals or slight distortion can give a site a gradient or an asymmetry that the structure's symmetry forbids. Where it makes a site's atoms differ, the largest is given. An NQR line leaves out the hyperfine field of that order, which would split it."], "caution": "The crystal's structure or ground state is in some doubt; see the notes after the results.", "structure": {"cell": {"a": 3.856, "c": 19.288}, "sites": [["Sr", "2g", 0, 0, 0.1967], ["Sr", "2g", 0, 0, 0.3988], ["La", "1a", 0, 0, 0], ["Zn", "1d", 0.5, 0.5, 0.5], ["Zn", "2h", 0.5, 0.5, 0.0903], ["Zn", "2h", 0.5, 0.5, 0.2989]], "relaxed_in": "r²SCAN", "starting_structure": "a calculated one from the Alexandria database"}, "values": {"sites": {"Sr1": {"Vzz_1e21_V_per_m2": -0.57, "asymmetry": 0.0, "isotope": "87Sr", "quadrupole_coupling_size_MHz": 4.19, "highest_NQR_line_MHz": 0.698}, "Sr2": {"Vzz_1e21_V_per_m2": -0.23, "asymmetry": 0.0, "isotope": "87Sr", "quadrupole_coupling_size_MHz": 1.66, "highest_NQR_line_MHz": 0.277}, "La": {"Vzz_1e21_V_per_m2": 4.16, "asymmetry": 0.0, "Vzz_axis": "along c", "isotope": "139La", "quadrupole_coupling_size_MHz": 20.7, "highest_NQR_line_MHz": 4.44}, "Zn1": {"Vzz_1e21_V_per_m2": -0.32, "asymmetry": 0.0, "isotope": "67Zn", "quadrupole_coupling_size_MHz": 0.947, "highest_NQR_line_MHz": 0.284}, "Zn2": {"Vzz_1e21_V_per_m2": -0.13, "asymmetry": 0.0, "isotope": "67Zn", "quadrupole_coupling_size_MHz": 0.392, "highest_NQR_line_MHz": 0.118}, "Zn3": {"Vzz_1e21_V_per_m2": 0.35, "asymmetry": 0.0, "isotope": "67Zn", "quadrupole_coupling_size_MHz": 1.02, "highest_NQR_line_MHz": 0.306}}}, "ground_state": {"method": "r²SCAN", "program": "dft", "energy_above_hull_meV_per_atom": 43, "magnetic_order": "ferromagnetic", "kind_of_order_is_decided_in_this_method": false}, "notes_on_the_results": {"notes": ["At Sr1, Sr2, Zn1, Zn2 and Zn3, a coarser mesh of k-points may change the gradient by up to a quarter, or by 0.04 × 10²¹ V/m² where it is small.", "The remaining notes are on the crystal's structure and ground state.", "The magnetic order is undecided, since a rougher run with opposed spins, which are slight within the atomic spheres, ended near or below parallel spins and wasn't followed up. DFT often gives a metal weak moments that the real one lacks, so this one's may not be real."]}, "run_times": {"this_property": ["r²SCAN single point with electric field gradients, 2 runs (10 atoms, spin-polarised): 39 s (676 k-points) and 66 s (1,350 k-points) on 16 vCPUs (AMD EPYC)."]}}